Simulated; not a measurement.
{"fragment": "Al(N(CH3)3)", "formula": "AlC3H9N", "covered_by": "AlF*, 12 in the cell, or 11.9 a nm²", "face": "Rh(111)", "about": "Part of a network of reactions for the thermal atomic layer deposition of Rh on itself. The slab was cut from the crystal at rev-vdW-DF2's lattice (a = 3.811 Å), and is 6.6 Å thick, with its lowest 50% of atoms held. In rev-vdW-DF2's tests of this slab with Cl, CO and an adatom, a finer k-mesh than the energies' moved an energy of adsorption by up to 0.01 eV (0.6%), a wider cell (where the site was the same) by 0.04 eV (2.1%), and more held layers by 0.06 eV (3.0%), where the percentages are of those energies' mean size. The clean slab has no moment in rev-vdW-DF2, but r²SCAN+rVV10 has a magnetic state that is 3 meV an atom lower, which isn't used.", "method": "Plane-wave PAW DFT in our DFT code. rev-vdW-DF2 made the structures and vibrations, from starts that learned potentials proposed, and r²SCAN+rVV10, optB88-vdW and RPBE are single points on those structures. optB88-vdW is close kin to rev-vdW-DF2, so their agreement shows little. RPBE has no dispersion, so it binds large fragments too weakly, to the slab and to each other. A star marks what is adsorbed. Energies are electronic, with no zero-point energy unless they say so. PET-MAD ran with D3 dispersion. The slab is Rh64, with its lowest 32 atoms held, in a cell of 1.01 nm² by 25 Å, with a dipole correction. Its k-mesh is 2×2 shifted for structures and 3×3 shifted for energies, which are extrapolated from a Gaussian smearing of 0.2 eV. Each energy had a search for lower electronic states. rev-vdW-DF2's also tested for a magnet, and the other methods have spin only where it found one. In a bond or a structure the slab's atoms are marked (s) and the layer's (l), and z is from the slab's highest atom under the layer alone. Atoms count as bonded within 1.22 times the sum of their covalent radii plus 0.1 Å, and hollows of different stacking aren't told apart. Wavenumbers are with the slab held still, so by the reduced mass the stretch of a bond to one of its atoms is too low, by up to about half where that atom is much the lighter. The layer is held still too, so the stretch of a heavy atom's bond to one of its light atoms can be several times too low. The layer's copies are spectators, and whatever the equation names is added to them. Every structure has that same count, which stay whole on the slab but are arranged anew, and its energy is taken against the layer alone, as its own search arranged it, which needn't be the lowest way. What is added can squeeze the spectators into the rest of a small cell, which can cost more than on a wide face at this coverage. Only a metal atom that is added, bare or in a complex, may bond to spectators, and not if one of its ligands is their like. Any other bond to one counts as another species, and so as another step. Whether such a layer would form, or last at a process's temperature, isn't tested here.", "the_layer_alone_in_rev-vdW-DF2": {"copies_by_their_bonds": {"Al to 3 Rh": 12}, "contacts_of_bonding_length_between_copies": {"Al–F": 12, "Al–Al": 16}}, "known_errors": ["Against 9 binding energies of H, O and small molecules on Ru, Rh and Ir, derived from measurements, the mean absolute error was 0.33 eV (29% of the mean size) in rev-vdW-DF2, 0.49 (43%) in r²SCAN+rVV10, 0.33 (29%) in optB88-vdW and 0.29 (25%) in RPBE. In rev-vdW-DF2, all of them were too strong. RPBE's error is mostly that of NH₃ and two alkanes, which it binds too weakly or not at all. In rev-vdW-DF2, 7 differences between them of over 0.2 eV (0.61 on average) were 25% off, and 100% had the right sign. So rev-vdW-DF2 missed our pass mark (0.2 eV and 25%, with differences under 50% off and 85% right in sign). Trends between faces are barely tested. No measured case had a halogen, a precursor or a large ligand, or was on Mo or a compound.", "In all 26 whole reactions that were checked against tabulated enthalpies (of metal halides, carbonyls and RuO₄), all four methods put the way from the gaseous precursor to the film too far uphill, by a mean 1.6 to 1.9 eV a molecule (47% to 57% of the mean size). Their spread doesn't show this error, and how it's shared among the steps is unknown.", "That check is of clean faces. Among spectators only two values were checked, water's binding among O on Ru and CO's barrier to burning among O on Rh (with 0.44 of a layer, against the measured 0.5), and the mean absolute error was 0.18 eV (20% of the mean size) in rev-vdW-DF2, 0.33 (37%) in r²SCAN+rVV10, 0.18 (21%) in optB88-vdW and 0.27 (30%) in RPBE. These are too few for a pass.", "A lower arrangement may exist. A fragment that is no step's reactant has seldom had such a start.", "Of 161 random states and tops on covered faces, a search twice as long from another seed found one lower by over 0.1 eV for 29 (18%), by 1.12 eV at most, and only a higher one for 25. It found one for 1 of the 2 that had none.", "In 14 random cases with no spin in the narrower cells, VASP's r²SCAN+rVV10 gave the saddles' heights over their two ends within 0.008 eV of this program's on average (1.0% of their mean size), and 0.04 eV at worst."], "search": "The learned potential PET-MAD relaxed 72 starts, and then 48 changes to the lowest. Some were set aside, as a spectator broke up (19 starts); it broke up (9 starts); a spectator rose out of contact with the slab (5 starts); it bonded to a spectator (1 start). Another learned potential relaxed the lowest again. DFT relaxed 3 of the proposed structures.", "reaction": "Al(solid) + 3 CH4(g) + NH3(g) → Al(N(CH3)3)* + 3 H2(g)", "its_energy_eV": {"covered": {"rev-vdW-DF2": 3.33, "r²SCAN+rVV10": 3.39, "optB88-vdW": 3.21, "RPBE": 5.44, "range": "2.23 eV, 58% of their mean size (0.18 eV without RPBE)", "signs": "agree"}, "clean": {"rev-vdW-DF2": -0.11, "r²SCAN+rVV10": 0.01, "optB88-vdW": -0.24, "RPBE": 1.41}}, "rise_from_the_clean_face_eV": {"rev-vdW-DF2": 3.43, "r²SCAN+rVV10": 3.39, "optB88-vdW": 3.45, "RPBE": 4.03, "range": "0.64 eV, 18% of their mean size (0.06 eV without RPBE)", "signs": "agree"}, "in_rev-vdW-DF2": {"bonded": "Al to 3 Rh; Al to a spectator's Al (×4)", "bonded_on_the_clean_face": "Al to 3 Rh", "bonds_to_the_slab_Å": {"Al1–Rh(s)": [2.6, 2.64, 2.77]}, "own_bonds_Å": {"Al1–N6": 2.47, "C2–N6": 1.48, "N6–C7": 1.48, "N6–C11": 1.48}, "bader_charge_e": 1.16, "bader_charges_e": {"Al1": 1.11, "C2": 0.28, "N6": -1.05, "C7": 0.3, "C11": 0.29}, "work_function_eV": {"the_layer_alone": 4.7, "with_it": 4.18}, "wavenumbers_cm-1": "53 83 103 113 167 184 203 215 272 312 317 332 422 429 465 801 984 991 1029 1070 1086 1192 1225 1233 1383 1393 1426 1427 1431 1439 1455 1460 1467 2902 2905 2910 2990 2997 3036 3053 3061 3114", "to_the_nearest_spectators_Å": ["Al1–Al(l) 2.57", "Al1–Al(l) 2.62", "Al1–Al(l) 2.82", "Al1–Al(l) 2.85", "H5–F(l) 2.20"], "structure_Å": "Al1 0.00 0.00 1.99; C2 0.53 -1.52 4.99; H3 0.42 -1.52 6.09; H4 0.06 -2.42 4.58; H5 1.59 -1.52 4.73; N6 -0.13 -0.31 4.44; C7 0.51 0.88 5.03; H8 -0.01 1.79 4.71; H9 0.47 0.81 6.13; H10 1.56 0.94 4.71; C11 -1.55 -0.34 4.85; H12 -2.04 -1.22 4.42; H13 -1.62 -0.39 5.95; H14 -2.06 0.57 4.51; Rh(s) 1.33 -0.62 -0.16; Rh(s) 0.01 1.71 -0.19; Rh(s) -1.27 -0.63 -0.24; Al(l) -2.55 0.10 1.67; Al(l) 2.61 0.09 1.80; Al(l) 1.38 2.46 1.78; Al(l) -1.36 2.50 1.75; F(l) 2.92 -1.32 2.99"}, "run_times": ["a search for a fragment's layers with the learned potential PET-MAD (104 atoms): 2,125 s on 16 vCPUs (AMD EPYC).", "anneals by molecular dynamics, and relaxations with a learned potential, and not DFT (88 atoms): 116 s on one shared H100.", "relaxations with a learned potential, and not DFT, 2 runs (88 to 102 atoms): 1 to 2 s each on one shared H100.", "rev-vdW-DF2 relaxation of a slab in our DFT code, 8 runs (88 to 102 atoms): 41 to 539 s each on 16 vCPUs (AMD EPYC, Intel Xeon).", "rev-vdW-DF2 single point on a slab in our DFT code, with a search for lower electronic states, 4 runs (88 to 102 atoms): 42 to 822 s each on 16 vCPUs (AMD EPYC, Intel Xeon).", "a search for a fragment's poses with the learned potential PET-MAD (78 atoms): 647 s on 16 vCPUs (Intel Xeon).", "a search for a fragment's poses among spectators with the learned potential PET-MAD (102 atoms): 1,045 s on 16 vCPUs (AMD EPYC).", "r²SCAN+rVV10 single point on a slab in our DFT code, with a search for lower electronic states, 2 runs (88 to 102 atoms): 240 to 678 s each on 16 vCPUs (AMD EPYC, Intel Xeon).", "optB88-vdW single point on a slab in our DFT code, with a search for lower electronic states, 2 runs (88 to 102 atoms): 42 to 223 s each on 16 vCPUs (AMD EPYC, Intel Xeon).", "RPBE single point on a slab in our DFT code, with a search for lower electronic states, 2 runs (88 to 102 atoms): 55 s each on 16 vCPUs (AMD EPYC).", "rev-vdW-DF2 force constants of an adsorbate by finite differences in our DFT code, 3 runs (102 atoms): 416 to 972 s each on 16 vCPUs (AMD EPYC, Intel Xeon)."]}